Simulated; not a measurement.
{"formula": "MoO(HSO4)(SO4)", "space_group": "P2_1/c", "property": "surface energy and band edges", "of": {"face": "(1 0 0)", "termination": "O, with O at 0.51 Å and S at 1.31 Å beneath it as cut"}, "method": {"name": "r²SCAN+U+rVV10 (U = 2.7 eV on Mo) on a slab, with HSE06 for the band edges that are marked so", "program": "dft", "known_error": "Magnets with a gap are untested, and on ten faces of other crystals ionisation energies were on average 0.8 eV too low in r²SCAN and 0.4 eV off in HSE06, and up to 1.7 and 1.1 too low. No slab in those tests had a U."}, "notes": ["The slab was started in the crystal's magnetic order, and no other was tried at the face.", "Layers, chains or molecules can stay where the learned potential left them, with forces under the limit, so the outer atoms' moves are unsure.", "The moments are sizes, for each element's outermost atoms, however deep those lie. Each is within a sphere whose radius is about 0.4 of its atom's shortest bond, so a change in that bond at the face changes the value by that alone.", "The cut breaks no bond between nearest neighbours.", "In the slab's middle, the orbitals that have a U started from the crystal's own filling. Near its faces they went on from a thinner slab's, which had started from that too. The free atoms were slightly shaken. The outer ions' other fillings weren't searched, and one may lie lower.", "The slab is bare and stoichiometric. A learned potential (PET-OMat) chose its cut and starting positions, from which r²SCAN+U+rVV10 relaxed it, with its middle held. A reconstruction may have been missed.", "The remaining notes are on the crystal's structure and ground state.", "r²SCAN+U+rVV10 can choose the wrong magnetic order, or give one to a crystal that really has none.", "A U can give moments to a compound with one d electron that really has none, as it does the metal SrVO₃, and VO₂, whose ions really pair."], "caution": "Some of these results are doubtful; see the notes after them.", "structure": {"cell": {"a": 8.194, "b": 8.581, "c": 8.781, "beta": 91.48}, "sites": [["Mo", "4e", 0.253, 0.0113, 0.1735], ["H", "4e", 0.2502, 0.5114, 0.1564], ["S", "4e", 0.1688, 0.6848, 0.9925], ["S", "4e", 0.3601, 0.1721, 0.8528], ["O", "4e", 0.0092, 0.6645, 0.0487], ["O", "4e", 0.0719, 0.0906, 0.1493], ["O", "4e", 0.1831, 0.6527, 0.8267], ["O", "4e", 0.2154, 0.0996, 0.7859], ["O", "4e", 0.2353, 0.6533, 0.5068], ["O", "4e", 0.2957, 0.5818, 0.0736], ["O", "4e", 0.3497, 0.1538, 0.3387], ["O", "4e", 0.3751, 0.1458, 0.0224], ["O", "4e", 0.4899, 0.6158, 0.7155]], "relaxed_in": "r²SCAN+U+rVV10 (U = 2.7 eV on Mo)", "starting_structure": "a calculated one from the Open Quantum Materials Database", "slab": {"atoms": 156, "thickness_A": 24.6, "surface_cell": {"a": 8.58, "b": 8.78, "gamma": 90.0}}}, "values": {"surface_energy_J_per_m2": 0.17, "cleavage_energy_meV_per_A2": 20.9, "ionisation_energy_eV": 8.67, "electron_affinity_eV": 5.46, "ionisation_energy_hse06_eV": 8.87, "electron_affinity_hse06_eV": 5.4, "gap_at_face_eV": 3.21, "tensile_surface_stress_averaged_over_directions_N_per_m": 0.4, "outer_atoms_move_out_from_slab_middle_A": {"O": 0.01}, "moment_within_spheres_of_topmost_atoms_μB": {"Mo": 0.42}, "their_moment_within_spheres_in_the_crystal_μB": {"Mo": 0.42}}, "ground_state": {"method": "r²SCAN+U+rVV10", "program": "dft", "energy_above_hull_meV_per_atom": 0, "magnetic_order": "antiferromagnetic", "kind_of_order_is_decided_in_this_method": false}, "notes_on_the_results": {"notes": ["In HSE06 the crystal and the slab may have their open shells in different states, so its band edges are less sure.", "The remaining notes are on the crystal's structure and ground state.", "The magnetic order is undecided, since the lowest states are too close to rank with confidence.", "The gap depends on the order: in r²SCAN+U+rVV10 and on the same k-points, another state, with a net moment of 0.5 μB per formula unit, has a gap that is 0.25 eV narrower.", "The gap in r²SCAN+U+rVV10 may be too narrow, but a U on Mo or W can also open a gap in a crystal that is really a metal."]}, "run_times": {"this_property": ["The learned potential PET-OMat, first guess at the structure, which DFT may not use (52 atoms): 17 s on 4 vCPUs (Intel Xeon).", "The learned potential PET-OMat, screening and relaxations of candidate slabs, 2 runs: 9 s (at most 96 atoms) and 15 min (at most 200 atoms, 12 faces) on 16 vCPUs (Intel Xeon).", "r²SCAN+U+rVV10 relaxation in a fixed cell, 3 runs (spin-polarised): from 89 s (104 atoms, 4 k-points, cell with vacuum, 8 steps) to 5.0 min (156 atoms, 4 k-points, cell with vacuum, 8 steps) on 16 vCPUs, summing to 8.4 min.", "r²SCAN+U+rVV10 single point, 4 runs (spin-polarised): from 18 s (52 atoms, 3×3×3 k-mesh) to 2.9 min (104 atoms, 4 k-points, cell with vacuum) on 16 vCPUs, summing to 6.2 min.", "r²SCAN+U+rVV10 single point with band energies, 3 runs (spin-polarised): from 26 s (52 atoms, 16 k-points, bands at 1 k-point) to 4.8 min (156 atoms, 9 k-points, bands at 20 k-points, cell with vacuum) on 16 vCPUs, summing to 6.5 min.", "HSE06 single point with band energies, 2 runs (52 atoms, 12 k-points, bands at 3 k-points, spin-polarised): 79 to 80 s each on 32 vCPUs (AMD EPYC).", "PBEsol+U single point, 2 runs (52 atoms, 4 k-points, spin-polarised): 21 to 26 s each on 4 vCPUs (AMD EPYC).", "PBEsol+U search for the lowest filling of the orbitals (52 atoms, 4 k-points, spin-polarised, light settings): 36 s on 4 vCPUs (AMD EPYC).", "HSE06 single point (104 atoms, 4 k-points, spin-polarised, cell with vacuum): 52 min on 32 vCPUs (AMD EPYC).", "Together these used 39 vCPU-hours."]}}